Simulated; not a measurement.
{"formula": "Sc8Sn2Te", "space_group": "C2/m", "property": "altermagnetism and spin splitting", "method": {"name": "r²SCAN", "program": "dft", "known_error": "Its classing of a given order agreed with a second analysis for all 137 antiferromagnets in our tests, so it is as sure as the calculated order and structure."}, "notes": ["The values leave out spin–orbit coupling."], "caution": "The crystal's structure or ground state is in some doubt; see the notes after the results.", "structure": {"cell": {"a": 17.298, "b": 4.818, "c": 6.254, "beta": 91.24}, "sites": [["Sc", "4i", 0.0922, 0, 0.4406], ["Sc", "4i", 0.1628, 0, 0.916], ["Sc", "4i", 0.2808, 0, 0.3505], ["Sc", "4i", 0.4654, 0, 0.261], ["Sn", "4i", 0.332, 0, 0.8098], ["Te", "2a", 0, 0, 0]], "relaxed_in": "r²SCAN", "starting_structure": "a calculated one from the Alexandria database"}, "values": {"is_altermagnet": false, "largest_spin_moment_within_a_sphere_μB": 0.19}, "ground_state": {"method": "r²SCAN", "program": "dft", "energy_above_hull_meV_per_atom": 111, "magnetic_order": "antiferromagnetic", "kind_of_order_is_decided_in_this_method": false}, "notes_on_the_results": {"notes": ["In the calculated order, spins are parallel out to 3.10 Å, and opposed in all of the Sc4–Sc4 pairs at 3.20 Å and in none of the Sc1–Sc4 pairs at 3.22 Å. An element's sites are numbered as they come in the structure. The real crystal's pattern can be another.", "It isn't an altermagnet, since a translation takes one spin's atoms to the other's, which makes the two spins' bands the same at every k-point. None of the orders that were searched is one.", "The remaining notes are on the crystal's structure and ground state.", "The magnetic order is undecided, since the lowest states are too close to rank with confidence. DFT often gives a metal weak moments that the real one lacks, so this one's may not be real."]}}